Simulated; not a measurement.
{"formula": "LiLuMnO3", "space_group": "Cmcm", "property": "relaxed structure and formation energy", "method": {"name": "r²SCAN+U (U = 1.7 eV on Mn)", "program": "dft", "known_error": "On oxides and halides with a U in our tests, it missed measured formation enthalpies by 0.03 eV per atom and volumes by 1% on average. Its competing phases and elements may have used any of our builds. Put on one zero, their energies agreed within 0.13 meV per atom in nine of ten, but about one magnetic run in fifty ended in another state."}, "notes": ["A learned potential took the relaxation's first steps, and DFT finished it. No distortion of lower symmetry was looked for, except any that an order of spins or orbitals brings, so the crystal may be unstable against one.", "The hull is built from a list of measured and predicted phases of these elements, in the same method. Most of those were relaxed by a learned potential and then loosely by DFT, which in a few left the potential's cell as it was.", "The energies of the metals with a U, and of O₂, F₂ and Cl₂, each have a shift that is fitted to measured formation enthalpies.", "A label such as O1 counts that element's sites, in the structure's order.", "The formation energy is relative to bcc Li, hcp Lu (ferromagnetic in r²SCAN, unlike the real metal; the moments lower that metal by about 25 meV per Lu atom), Mn's fitted energy and O₂'s fitted energy.", "Our list of phases has no other structure of this formula, so none was compared.", "Its gap is called direct or indirect in the zone of the magnetic cell, which is twice as large as the crystal's primitive cell and folds its bands.", "In our tests on oxides of divalent Mn or Ni, the gap in r²SCAN with a U was mostly too narrow, by up to 1.8 eV.", "r²SCAN+U can choose the wrong magnetic order, or give one to a crystal that really has none."], "values": {"formation_energy_eV_per_atom": -2.492, "energy_above_hull_meV_per_atom": 336, "band_gap_eV": 2.02, "gap_is_direct": false, "least_direct_gap_eV": 2.12, "density_g_per_cm3": 5.46, "volume_Å3_per_atom": 14.45, "magnetic_order": "antiferromagnetic", "kind_of_order_is_decided_in_this_method": true, "net_moment_μB_per_formula_unit": 0.0, "dimensions_of_bonding": 3, "is_polar": false, "nearest_neighbours_Å": {"Li–O": 1.87, "Mn–O": 1.93, "Lu–O": 2.25}, "neighbours": {"Li": "3 O (1 at 1.87 and 2 at 1.94 Å) [LiO₃ trigonal plane]", "Lu": "6 O (4 at 2.25 and 2 at 2.55 Å) [LuO₆ octahedron, uneven bonds, angles 74 to 106°]", "Mn": "4 O (2 at 1.93 and 2 at 2.02 Å) [MnO₄, with angles of 96, 104 and 136°]", "O1": "1 Li at 1.87 Å, 2 Mn at 1.93 Å and 2 Lu at 2.55 Å", "O2": "1 Li at 1.94 Å, 1 Mn at 2.02 Å and 2 Lu at 2.25 Å"}, "shortest_distances_of_other_pairs_Å": {"Li–Mn": 2.57, "Lu–Mn": 2.96, "Li–Li": 3.59, "Lu–Lu": 3.59, "Mn–Mn": 3.59, "Li–Lu": 3.71}, "lowest_mixture_of_other_formulas": [{"formula": "LiLuO2", "space_group": "Pnma", "share_of_atoms": 0.667, "formation_energy_eV_per_atom": -3.257, "structure_is_by_analogy": true}, {"formula": "MnO", "space_group": "Fm-3m", "share_of_atoms": 0.333, "formation_energy_eV_per_atom": -1.97, "structure_is_from": "the Materials Project"}], "energy_above_that_mixture_meV_per_atom": 336}, "structure": {"cell": {"a": 3.592, "b": 10.316, "c": 9.357}, "sites": [["Li", "4c", 0, 0.2785, 0.25], ["Lu", "4a", 0, 0, 0], ["Mn", "4c", 0, 0.5278, 0.25], ["O", "4c", 0, 0.0972, 0.25], ["O", "8f", 0, 0.3969, 0.0892]], "relaxed_in": "r²SCAN+U (U = 1.7 eV on Mn)", "before_relaxation": {"source": "a calculated one from the Open Quantum Materials Database", "space_group": "Cmcm", "cell": {"a": 3.559, "b": 10.462, "c": 9.403}, "sites": [["Li", "4c", 0, 0.2804, 0.25], ["Lu", "4a", 0, 0, 0], ["Mn", "4c", 0, 0.5256, 0.25], ["O", "4c", 0, 0.1023, 0.25], ["O", "8f", 0, 0.3964, 0.0869]]}}, "notes_on_the_results": {"notes": ["Through its 3 O, Li shares an edge with 1 Mn, and corners with 6 Lu and 2 Mn. Through its 6 O, Lu shares edges with 2 Lu and 4 Mn, and corners with 6 Li and 2 Lu (Lu–O–Lu 134°). Through its 4 O, Mn shares edges with 1 Li and 4 Lu, and corners with 2 Li and 2 Mn (Mn–O–Mn 136°).", "Occupations of the d shells' natural orbitals, out of 1 for each spin, with U = 1.7 eV on Mn: Mn, majority 0.99, 0.98 × 2, 0.97, 0.95 and minority 0.13, 0.11, 0.09, 0.07, 0.06."]}, "run_times": {"relaxation_and_ground_state": ["The learned potential PET-OMat, first guess at the structure, which DFT may not use (12 atoms): 9 s on 4 vCPUs (Intel Xeon).", "r²SCAN+U single point, 13 runs (spin-polarised): from 12 s (12 atoms, 48 k-points, light settings) to 60 s (12 atoms, 216 k-points) on 4 vCPUs (Intel Xeon), summing to 4.8 min.", "r²SCAN+U single point, 4 runs (spin-polarised): from 6 s (24 atoms, 24 k-points, light settings) to 17 s (48 atoms, 36 k-points, light settings) on 16 vCPUs (AMD EPYC), summing to 54 s.", "r²SCAN+U relaxation, 2 runs (spin-polarised, 6 steps): 11 s (12 atoms, 81 k-points) and 39 s (24 atoms, 36 k-points) on 16 vCPUs.", "r²SCAN+U single point with band energies, 2 runs (24 atoms, 108 k-points, spin-polarised): 15 s (bands at 20 k-points) and 40 s (bands at 77 k-points) on 16 vCPUs (AMD EPYC).", "Together these used 62 vCPU-minutes."]}}